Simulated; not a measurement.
{"formula": "Cs3Sr2NpSe6", "space_group": "C2/m", "property": "magnetic ordering temperature, exchange couplings and magnons", "method": {"name": "r²SCAN+rVV10 fit to collinear orders' energies, with a classical Monte Carlo", "program": "The DFT code and UppASD 6.0.2", "known_error": "Our tests had too few crystals with such spins to give its error."}, "notes": ["These values belong to the calculated collinear order, which may well not be the real one, and another order would have others.", "The couplings are from the energies of collinear orders, with the relaxed crystal held. 10 runs were made, in cells of up to 24 atoms. The k-meshes have 24 to 32 points.", "The Curie–Weiss temperature is much rougher than an ordering temperature, and can have the wrong sign where couplings compete.", "With the same couplings, quantum spins S would have mean-field and Curie–Weiss temperatures (S + 1)/S times as large as these classical ones.", "The remaining notes are on the crystal's structure and ground state.", "A partly filled 5f shell has several states in r²SCAN, and a calculation can end in one that is up to 0.1 eV per atom above the lowest, with another gap and another ranking of the magnetic orders.", "The ground state's moments on neptunium are the spins alone, without the orbital moments that spin–orbit coupling brings. The real moments on neptunium, and their order, may be quite different, or they may vanish.", "r²SCAN puts the filled 5f levels of neptunium too high and the empty ones too low, so the real gap may be much wider than r²SCAN's.", "With spin–orbit coupling a gap in r²SCAN+rVV10 is usually too narrow, so it needn't be nearer the real one than the gap without.", "r²SCAN+rVV10 can choose the wrong magnetic order, or give one to a crystal that really has none."], "caution": "Some of these results are doubtful; see the notes after them.", "values": {"neel_temperature_K": null}, "structure": {"cell": {"a": 7.628, "b": 13.169, "c": 8.674, "beta": 106.89}, "sites": [["Cs", "2a", 0, 0, 0], ["Cs", "4g", 0, 0.3231, 0], ["Sr", "4h", 0, 0.1655, 0.5], ["Np", "2d", 0, 0.5, 0.5], ["Se", "4i", 0.2663, 0, 0.6964], ["Se", "8j", 0.2137, 0.3496, 0.6907]], "relaxed_in": "r²SCAN+rVV10", "starting_structure": "a calculated one from the Alexandria database"}, "ground_state": {"method": "r²SCAN+rVV10", "program": "dft", "energy_above_hull_meV_per_atom": 37, "magnetic_order": "antiferromagnetic"}, "notes_on_the_results": {"notes": ["Because of the f moments of Np, none of the figures below is given as a value.", "They are fitted to E = −Σ J e·e over pairs of unit vectors, so a positive J favours parallel spins. There are 3 couplings, out to 8.7 Å, which take in those of longer bonds. Of the couplings, 1 is too small to tell from none, and taken as none. The fit misses the energies by 0.39 meV per spin, where those energies span 14 meV per spin. So large a misfit could hide weak couplings that matter, so the results are rough. The spins are Np 2.0 μB, as their shares of the net moment when all are parallel. Spin–orbit coupling is left out, and the functional describes the f moments of Np badly, so what follows may be far from the truth. One of the orders lies 8.1 meV per spin below the calculated order.", "The chief couplings in meV, each with the first atom's number of such neighbours and how their spins lie: Np–Np −1.45 (4 at 7.61 Å, opposed), −5.41 (2 at 7.63 Å, parallel).", "All of one atom's couplings add up to: Np −5.04 meV. In such a sum each counts as positive where it favours this order. In the model, parallel spins lie 5.8 meV per spin above this order, with the structure held.", "Cooled in UppASD, the model ends in a spiral or canted state, 8.1 meV per spin below this order. In that state the Np–Np pairs at 7.61 Å that are opposed in this order have a mean cosine of −0.14, and the Np–Np pairs at 7.63 Å that are parallel in this order have a mean cosine of −0.96.", "In a classical Monte Carlo (UppASD) the cooled state orders at 6.2 K, against 42 K in mean field. That state isn't the collinear order that was calculated. In one direction its order has next to no stiffness, since its layers or chains are hardly coupled or since couplings cancel, and a lone layer or chain of such spins never quite orders. So the Monte Carlo's figure is only an estimate: the temperature at which the order spreads across the finite sample that was simulated, or across one of its layers. Whether and where the real crystal orders would depend on its anisotropy and on quantum fluctuations, which are left out. The Curie–Weiss temperature is −64 K for these classical spins.", "The remaining notes are on the crystal's structure and ground state.", "The ground state's band edges weren't searched for again with spin–orbit coupling, so its gap with that may be too wide."]}, "run_times": {"this_property": ["r²SCAN+rVV10 single point, 10 runs (24 atoms, spin-polarised): from 72 s (30 k-points) to 2.5 min (24 k-points) on 16 vCPUs (Intel Xeon), summing to 18 min.", "UppASD, classical Heisenberg Monte Carlo temperature scan with the model's ground state (2 spins and 6 couplings per cell, supercells of some thousands of spins): 25 s on 16 vCPUs (Intel Xeon).", "Together these used 5.0 vCPU-hours."]}}